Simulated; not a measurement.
{"formula": "SrZn2N2", "space_group": "P-3m1", "property": "lattice thermal conductivity", "of": {"temperature_K": 300}, "method": {"name": "the phonons' Boltzmann equation with three-phonon, four-phonon and isotope scattering, and wave-like tunnelling between branches, on forces from r²SCAN", "program": "The DFT code, phono3py 4.13 and FourPhonon 1.3, with our own scripts for the force constants", "known_error": "In our test of r²SCAN near 300 K on 44 crystals that are bonded in three dimensions, it lay typically 13% above single crystals' measured values and 50% above polycrystals', and one in ten was off by a factor of 2."}, "notes": ["The crystal is taken as perfectly ordered, and any mixing of its elements on one kind of site, as in a solid solution, would usually lower the conductivity, and greatly if their masses differ widely.", "The conductivity is a mean over directions, for the perfect lattice as it is at 0 K, whether or not that survives to this temperature.", "The force constants were fitted to the forces in 114 randomly displaced supercells, with Born charges found by perturbation theory with r²SCAN.", "The strongest bonds set the cubic forces' share, which says little of a loosely held atom.", "The carriers' medians are weighted by the heat that each mode carries, and that of the free path needn't be the product of the other two. These medians follow whichever modes still carry the heat, so more scattering can raise them.", "Branches are counted from the lowest at each wavevector.", "The phonons' mesh has 2,601 wavevectors, and a listed mode's share of the heat is that of all its equivalent wavevectors together. The modes nearest Γ also stand for the longer waves that the mesh misses, so their shares, and those of the lowest frequencies, depend on the mesh.", "Tunnelling between branches is in the conductivity, and is left out of the shares of the heat and of the medians.", "Wavevectors q are in the reciprocal axes of the conventional cell."], "caution": "The crystal's structure or ground state is in some doubt; see the notes after the results.", "values": {"conductivity_W_per_m_K": 8.6, "conductivity_by_axis_W_per_m_K": {"a": 8.4, "b": 8.4, "c": 8.9}, "isotopically_pure_conductivity_W_per_m_K": 8.8, "conductivity_in_100_nm_grains_W_per_m_K": 5.9, "conductivity_by_axis_within_one_100_nm_grain_W_per_m_K": {"a": 5.7, "b": 5.7, "c": 6.3}, "frequency_below_which_heat_is_carried_in_100_nm_grains_cm-1": {"50%": 111, "90%": 185}, "percent_of_heat_by_the_lowest_three_branches_in_100_nm_grains": 55, "lattice_thermal_diffusivity_mm2_per_s": 3.2, "isochoric_heat_capacity_MJ_per_m3_K": 2.65, "heat_carriers": {"median_free_path_nm": 31, "median_speed_km_per_s": 3.3, "median_lifetime_ps": 7.8, "percent_of_heat_capacity_that_carries_half_the_heat": 1.4}, "frequency_below_which_heat_is_carried_cm-1": {"50%": 84, "90%": 172}, "percent_of_heat_by_frequency_cm-1": {"0 to 40": 20, "40 to 60": 13, "60 to 80": 14, "80 to 100": 11, "100 to 120": 10, "120 to 140": 9, "140 to 160": 10, "160 to 180": 7, "180 to 200": 3, "over 200": 5}, "percent_of_heat_by_branch": {"1": 16, "2": 23, "3": 27, "4": 9, "5": 13, "6": 4, "7 to 15": 8}, "modes_that_carry_the_most_heat": [{"branch": 3, "at": "q = (1/17, 0, 0)", "equivalent_wavevectors": 6, "frequency_cm-1": 39, "speed_km_per_s": 6.0, "lifetime_ps": 53, "percent_of_heat": 5.9}, {"branch": 1, "at": "q = (1/17, 0, 0)", "equivalent_wavevectors": 6, "frequency_cm-1": 23, "speed_km_per_s": 3.5, "lifetime_ps": 74, "percent_of_heat": 2.9}, {"branch": 3, "at": "q = (0, 1/17, 1/9)", "equivalent_wavevectors": 6, "frequency_cm-1": 55, "speed_km_per_s": 6.2, "lifetime_ps": 26, "percent_of_heat": 2.7}, {"branch": 3, "at": "q = (0, 0, 1/9)", "equivalent_wavevectors": 2, "frequency_cm-1": 37, "speed_km_per_s": 6.1, "lifetime_ps": 57, "percent_of_heat": 2.2}, {"branch": 2, "at": "q = (1/17, 0, 0)", "equivalent_wavevectors": 6, "frequency_cm-1": 24, "speed_km_per_s": 3.7, "lifetime_ps": 47, "percent_of_heat": 2.0}, {"branch": 3, "at": "q = (1/17, 1/17, 1/9)", "equivalent_wavevectors": 12, "frequency_cm-1": 76, "speed_km_per_s": 5.8, "lifetime_ps": 14, "percent_of_heat": 1.9}, {"branch": 2, "at": "q = (1/17, 0, 1/9)", "equivalent_wavevectors": 6, "frequency_cm-1": 34, "speed_km_per_s": 3.7, "lifetime_ps": 44, "percent_of_heat": 1.6}, {"branch": 3, "at": "q = (1/17, 0, 1/9)", "equivalent_wavevectors": 6, "frequency_cm-1": 53, "speed_km_per_s": 5.9, "lifetime_ps": 17, "percent_of_heat": 1.6}], "heat_capacity_weighted_anharmonic_linewidth_percent_of_frequency": 3.2, "cubic_forces_at_classical_thermal_displacements_percent_of_harmonic": 19, "four_phonon_percent_of_heat_carrying_phonons_scattering": 7, "tunnelling_percent_of_conductivity": 3}, "structure": {"cell": {"a": 3.528, "c": 6.224}, "sites": [["Sr", "1a", 0, 0, 0], ["Zn", "2d", "1/3", "2/3", 0.3714], ["N", "2d", "1/3", "2/3", 0.7232]], "relaxed_in": "r²SCAN", "starting_structure": "a calculated one from the Materials Project"}, "ground_state": {"method": "r²SCAN", "program": "dft", "energy_above_hull_meV_per_atom": 0, "magnetic_order": "none"}, "notes_on_the_results": {"notes": ["The conductivity would be 8% higher without four-phonon scattering, and 1% lower in the relaxation-time approximation.", "Our own correction for the longest sound waves, which phono3py's mesh samples poorly, gives 10% of the conductivity.", "The grains' walls are taken to scatter every phonon. The conductivity in grains includes 0.24 W/(m K) of tunnelling, which was calculated again with the walls' scattering added to the modes' widths. The values by axis within one grain include tunnelling.", "By the fitted force constants, the lowest optical mode at Γ is 129 cm⁻¹, moving the atoms mostly perpendicular to c, with 63% of its kinetic energy on Sr and 36% on Zn; and the lowest mode of the waves that double the cell, at A, is 86 cm⁻¹, moving the atoms mostly perpendicular to c, with 91% of its kinetic energy on Zn. A mode can be low because its atoms are heavy, so these shares needn't show which atom is held most loosely.", "A separate calculation of its harmonic spectrum, by frozen waves, found no imaginary mode at its own wavevectors.", "The remaining notes are on the crystal's structure and ground state.", "Learned potentials relaxed some other structures of this formula and put them higher, and DFT didn't calculate them, so one may still be lower.", "At its size, the gap in r²SCAN is typically 20 to 40% too narrow, by our tests, and can be under half the real one."]}, "run_times": {"this_property": ["Drawing of randomly displaced supercells: 1 s on 4 vCPUs (AMD EPYC).", "r²SCAN single point, 116 runs: from 6 s (20 atoms, 20 k-points) to 66 s (30 atoms, 18 k-points) on 4 vCPUs, summing to 32 min.", "r²SCAN single point, 2 runs (30 atoms, 48 k-points): 14 to 17 s each on 16 vCPUs (AMD EPYC).", "r²SCAN DFPT permittivity and Born charges with their ground state (5 atoms, 375 k-points, 1,029-point k-mesh for the density and further k-points of its own for the field's response): 49 s on 4 vCPUs (Intel Xeon 6975P-C).", "phono3py and FourPhonon, phonon Boltzmann transport with three-phonon scattering and randomly sampled four-phonon processes, after a fit of force constants to given forces (5 atoms, 2,601 three-phonon q-points): 3.6 min on 16 vCPUs (AMD EPYC).", "Together these used 3.3 vCPU-hours."]}}